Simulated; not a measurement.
{"film": "CuAl2", "face": "θ-CuAl₂(101)", "precursor": "Cu(P(CH3)3)(acac)", "co_reactants": ["AlH(CH3)2"], "abbreviations": {"Hacac": "acetylacetone (enol), C5H8O2", "acac": "acetylacetonate, C5H7O2"}, "about": "A calculated cycle of thermal atomic layer deposition (ALD), in growth on one face of the film itself, so it says nothing of nucleation on another material. Its values are calculated, and use a measurement only where they say so. The precursor and the process may never have been tried, and volatility wasn't calculated. * marks an adsorbed species, (g) a gas and (s) a solid. Formulas show which atoms are joined, and no multiple bonds.", "caveat": "In rev-vdW-DF2's tests of this slab with Cl, CO and an adatom, a finer k-mesh than the energies' moved an energy of adsorption by up to 0.03 eV (2.5%), a wider cell (where the site was the same) by 0.01 eV (1.1%), and more held layers by 0.11 eV (10.4%), where the percentages are of those energies' mean size. By rev-vdW-DF2's static energies this ending would take up more Al even at the film's Al-poor limit, so a lone fragment here binds to a face that would probably be partly covered. The film is taken to be this form of the crystal, though it may grow in another, or be amorphous.", "series": ["Thermal ALD on θ-CuAl₂(101) with AlH(CH3)2, in which the metal's precursor changes", "Thermal ALD on θ-CuAl₂(101) from Cu(P(CH3)3)(acac), in which the co-reactant changes", "Thermal ALD from Cu(P(CH3)3)(acac) and AlH(CH3)2, in which the film or its face changes"], "conditions": "Cu(P(CH3)3)(acac) at 10 Pa for 2 s, then AlH(CH3)2 at 100 Pa for 10 s, each followed by 5 s in vacuum. Single AlH(CH3)2 units are in equilibrium with larger molecules, which are taken to land as such units with no barrier.", "method": {"slab": "The slab was cut from the crystal at rev-vdW-DF2's lattice (a = 6.044, c = 4.870 Å), and is 6.3 Å thick, with its lowest 42% of atoms held and Al and Cu outermost. In rev-vdW-DF2 its surface energy is 20% above that of the lowest face that was tried, (001), at chemical potentials midway between those of the film's equilibria with its two neighbouring solids.", "dft": "Plane-wave PAW DFT in our DFT code. Each adsorbed fragment and each step was calculated alone on a slab about 11 to 14 Å wide. Learned potentials proposed poses and paths, and rev-vdW-DF2 gave the structures and the adsorbates' harmonic vibrations. r²SCAN+rVV10, optB88-vdW and RPBE are single points on those. optB88-vdW is close kin to rev-vdW-DF2, so their agreement shows little. RPBE has no dispersion, and can leave a molecule unbound on those structures, which acts as a false barrier to its landing, so its kinetics means little for bulky precursors.", "network": "The steps were listed by rule: the loss of each ligand, the scissions of small fragments, chosen transfers of H and of ligands, and the ways to volatile products. A step outside that list may be faster. A metal complex or silane that any of our cycles doses is taken only in the pose in which it lands, even where a step makes it on the face. Some have a form that is lower by 0.2 to about 2 eV, so such a step can be far too slow. A larger ligand breaks down only by the one or two routes that a rough search with the learned potential PET-MAD found easiest, and takes H in one order. That choice matters: for one Ru precursor, adding other cycles' carbon fragments cut the growth 7 to 600 times, and the precursor's own deposition thousands of times. The co-reactant by itself runs on all this cycle's steps, which depend on the precursor's ligands, so its own deposit, and whether growth counts as self-limited, can differ greatly between cycles on one face.", "rates": "Harmonic transition-state theory, on the adsorbates' own modes less a saddle's lowest, with those under 50 cm⁻¹ raised to that, and ideal gases with their full entropy. There's no tunnelling, and equivalent paths count once. Diffusion and a molecule's landing in its adsorbed state are assumed to have no barrier. An atom joins or leaves a solid, with no barrier, as a bare adatom. On a flat face a lone one usually lies well above the solid, so the last ligand may leave more easily at a real step or island. A metal atom can also do so with one of the face's O, as at a kink, and in a further run with one halogen. Either can give etching, which may or may not be real. Where DFT's layers of a compound film's own elements, or of Al or Zn, gather into islands, atoms also pass straight between those and the solids, which can speed etching as well as growth, though a step's values are a lone adatom's. Other atoms first have to leave theirs.", "simulation": "Our own mean-field rate equations, with 15 sites a nm² and nothing fitted to measurements, ran from the clean face for up to 100 cycles. Residues can go on building up for thousands, so even a growth that isn't marked as still changing may later fall, or stop. By-products never return, one with a metal, Si or B but no C or H leaves no faster than its vapour pressure in that functional allows (where it isn't also a reactant, and the calculated solids and 100 Pa of O2 can make it up; RPBE's is often many powers of ten above the others', and can give false etching), and the face keeps its structure. In a cycle, residues stay on top and block the face, and a solid that their chemical potentials favour is only noted. The precursor was also run by itself, on the steps that all its cycles on this face share, and once more with its metal's carbides, nitrides, oxides and phosphides free to grow and one atomic layer of the film within reach. Any carbon of its own can also become graphite, with no barrier, in a third such run, and in no other. In those three its own O, and its N except on a nitride, are crowded as its other fragments are. No other solid has a surface of its own, so the model can miss the growth of an oxide that ends a real window. The cycles ended sooner only where they repeated exactly, or were very slow to integrate. Any others are marked as still changing if their deposit varied by over 5% plus 0.005 atoms a nm² in the last 30, unless they swing. A swing's mean can depend on the time steps. The metal and each calculated compound of the film's two elements can grow, with no barrier to nucleation or to mixing, though a bare metal atom reaches a compound only through its pure solid, and one atomic layer of the earlier film can react in each cycle, or in the whole of a reactant's run by itself. Many windows rest on that depth. Bare foreign adatoms that are under 1e-20 a site name no solid, unless the face also holds islands of them, or bare carbon chains.", "crowding": "A fragment's binding weakens as in DFT's layers of it, or of one with the same two or more atoms other than H, and steeply beyond the densest, which a small cell can make too sharp for a large ligand. Any other, and NH3, is raised by the layer's spreading pressure times its van der Waals footprint, and if it's volatile by at most its binding. Any attraction in DFT's layers is left out, unless single atoms gather into islands. A gas with a calculated vapour pressure counts as volatile above 1e-4 Pa, a sharp switch that can itself start or stop the growth. Only this cycle's own layers lend their curves, so another cycle on this face may crowd the same fragment differently. A molecule that may lie on top of the layer takes almost no room, so one that evaporates slowly can pile up past a layer. A metal complex's saddle is raised as its reactants are, and any other by the mean of its two sides. There are no hydrogen bonds between unlike species, so NH3 and H2O are hindered too much. In 5678 of our rev-vdW-DF2 calculations of a fragment or a saddle in a layer of another, made after this rule was chosen, the mean rise was 0.52 eV, and 0.80 eV by this rule, whose mean error was 0.50 eV (77% of the rises' mean size). 40% of those layers were of O, CO, Cl or F, and 75% on pure metals. A full layer can jam, since a step's products need their whole size in it, which can give a false lack of growth. Growth can be very sensitive to those sizes: making one residue 7% smaller cut one cycle's a hundredfold, and giving fragments that differ only in H their own sizes, in place of one, moved some onsets by over 200 K, in several functionals alike. The model also assumes that H crowds only H, that bare metal atoms crowd only each other, that a co-reactant's own O, N, halogen, Si, B, Al or Zn species crowd only each other (but for O beside a halide or oxide precursor), and that all the rest crowd each other. In DFT's layers those groups do crowd each other. The assumption stands in for a real layer's defects and for reactions on top of it, so the groups' amounts can add up to more than a real face holds. One further run has a single group. Where a layer was calculated in two cells, and its lone fragment binds more strongly in the wider one than in the narrower, that gain is left out, as is any smaller repulsion."}, "checks_against_measurements": ["This model missed our pass mark against published processes (70% of each outcome right, and temperatures within 50 K, better than guessing their median and 75% in order). So did an earlier version, whose cases guided its changes. It ran at its own doses, on flat faces, and is fitted to no case, but wasn't built blind to any. Growth counted, self-limited or not, at any temperature that the paper tried, unless one foreign solid stayed favoured. The figures are rev-vdW-DF2's. Its new cases are too few for a pass. Of 6 processes that grew the metal, it grew it in 3, but all of those are just old cases with one more dose. In 6 that grew an oxide or a nitride, it grew no metal, but nothing else either. For 7 precursors, its temperatures of decomposition were a mean 219 K from the published ones (42% of the absolute temperature; +162 K with its sign), or 120 K (23%; +40 K) if their carbon can become graphite, against 85 K for guessing their median. Many of the published ones are only upper bounds, and one is disputed. On the old cases, which are no test of the changes, it grew the metal in 19 of the 24 that did (RPBE in 4, and rev-vdW-DF2 in 2 if every adsorbate crowds every other), and wrongly in 3 of the 11 that didn't. It was off by 78 K (16%; +58 K) in 18 lowest reported temperatures of growth, against 47 K for guessing, and by 267 K (50%; +255 K) in 8 of decomposition, or 126 K (24%; +37 K) with graphite, against 86 K. Temperatures outside 50 to 650 °C count as those ends, and without graphite 9 of the 15 precursors didn't decompose below 650 °C. Most of the processes that grew the metal burn the ligands of Ru, Rh or Ir, and none confirms the model's growth from a chloride, or of a silicide or an aluminide.", "The model also missed our pass mark on published processes for Co, Cu, Ni, Pt, W and four nitrides, with no silicide or aluminide among them. They were listed beforehand, but the model was then changed after runs on closely related cycles, and a few weren't calculated. In rev-vdW-DF2 it grew the metal in 13 of 15 that did (7 if every adsorbate crowds every other, and 4 in RPBE), though two of those were only a Cu precursor's own decomposition. The count stayed at 13 until more of nitrogen's steps were added, which made it 14, but that came after these results had been seen, so the gain is no test. It grew the metal in just 2 of 12 more that had been set aside as poorer tests. It grew a conducting nitride in 2 of 10 that did, and only from 450 °C. Of 28 that gave an oxide, another nitride or nothing, it wrongly grew the conductor in 11 (4 with that crowding), and nothing in 14. With O₂ or O₃ as the only co-reactant, all 12 processes of Co, Cu, Ni and W really gave oxides, but it gave the metal in 7. It was off by a mean 122 K (23% of the absolute temperature; +89 K with its sign) in 11 lowest reported temperatures of growth, most of all on the nitrides, against 79 K for guessing their median. In 11 temperatures of decomposition, many only bounds and none on Cu or Ni, it was off by 264 K (51%; +264 K), or 135 K (26%; +84 K) with graphite, against 66 K. Those figures count as 650 °C the 2 that didn't grow below that, and the 7 that didn't decompose (1 with graphite).", "Against the tabulated enthalpies of 26 whole reactions of 12 precursors (halides, carbonyls and RuO₄), for each molecule of precursor, the mean absolute error was 1.57 eV (47% of the mean size) in rev-vdW-DF2, 1.59 (47%) in r²SCAN+rVV10, 1.94 (57%) in optB88-vdW and 1.76 (52%) in RPBE. Every one was too far uphill in every method, so the methods' spread doesn't show this error. VASP repeated three of them in all but RPBE, and was a further 0.05 to 0.36 eV uphill (2% to 13% of the error). In rev-vdW-DF2, 93 differences between them of over 0.3 eV (5.1 on average) were 15% off, and 95% had the right sign. So rev-vdW-DF2 missed our pass mark (0.5 eV and 15%). For 3 that burn two precursors' ligands, the mean absolute error was 5.53 eV (8.9% of the mean size) in rev-vdW-DF2, 4.46 (7.1%) in r²SCAN+rVV10, 5.67 (9.1%) in optB88-vdW and 4.88 (7.8%) in RPBE. So rev-vdW-DF2 missed our pass mark (the same).", "Against 15 barriers of small molecules on Ru, Rh, Ir and NiAl, derived from measurements (three are those of functionals that match molecular beams, one of them RPBE), the mean absolute error was 0.41 eV (46% of the mean size) in rev-vdW-DF2, 0.50 (55%) in r²SCAN+rVV10, 0.35 (39%) in optB88-vdW and 0.16 (18%) in RPBE. On average rev-vdW-DF2 put the 7 from the gas 0.56 eV (77%) too low, the 5 splittings on the surface 0.29 eV (31%) too low and the 3 recombinations 0.28 eV (22%) too high. In rev-vdW-DF2, 29 differences between them of over 0.2 eV (0.87 on average) were 58% off, and 86% had the right sign. So rev-vdW-DF2 missed our pass mark (0.2 eV and 25%, with differences under 50% off and 85% right in sign). RPBE met it. Trends between faces are barely tested. No measured case had a halogen, a precursor or a large ligand, or was on Mo or a silicide.", "Against 9 binding energies of H, O and small molecules on Ru, Rh and Ir, derived from measurements, the mean absolute error was 0.33 eV (29% of the mean size) in rev-vdW-DF2, 0.49 (43%) in r²SCAN+rVV10, 0.33 (29%) in optB88-vdW and 0.29 (25%) in RPBE. In rev-vdW-DF2, all of them were too strong. RPBE's error is mostly that of NH₃ and two alkanes, which it binds too weakly or not at all. In rev-vdW-DF2, 7 differences between them of over 0.2 eV (0.61 on average) were 25% off, and 100% had the right sign. So rev-vdW-DF2 missed our pass mark (0.2 eV and 25%, with differences under 50% off and 85% right in sign). Trends between faces are barely tested. No measured case had a halogen, a precursor or a large ligand, or was on Mo or a compound."], "this_network": {"fragments": 75, "steps": {"with a saddle": 102, "with no saddle on their lowest proposed path": 3, "with an estimated top": 2}, "layers": 16}, "how_steps_are_given": "Each functional's list is the reaction energy and the barrier (electronic, in eV), and log10 of the rate constant per second at 200, 300 and 400 °C. All are for the bare face, and count from reactants that lie apart, so crowding changes them. A rate is the constant times each reactant's coverage, and a landing's is for one site at its dose's pressure. The bonds and the prefactor are rev-vdW-DF2's, and the prefactor goes with the electronic barrier at 300 °C. The lists of fastest steps rank only scissions, chosen transfers and desorption, and not additions or most other reverse steps, which may be faster.", "cycle": {"simulation": "rev-vdW-DF2's at 50 °C", "outcome": "growth, off the film's composition, with solid Al2O3 favoured; the co-reactant by itself, from the clean face, goes on depositing its own metal", "its last cycle's balance for each Cu atom, to two figures, without traces but with side reactions, which an endless supply of gas can make huge": "Cu(P(CH3)3)(acac)(g) + 2.2 [AlH(CH3)2]2(g) → 0.98 CuAl(s) + 0.93 Al(acac)(CH3)2(g) + 0.07 AlH2(acac)(g) + 2.2 Al(CH3)3(g) + 0.064 AlH(CH3)2(g) + P(CH3)3(g) + 2 H2(g)", "route": "One closed route along that cycle's net flows, for one unit of CuAl. Others run beside it, so its net reaction needn't be the balance.", "net": {"reaction": "Cu(P(CH3)3)(acac)(g) + 2 [AlH(CH3)2]2(g) → CuAl(s) + Al(acac)(CH3)2(g) + 2 Al(CH3)3(g) + P(CH3)3(g) + 2 H2(g)", "electronic energy, and free energy at 200, 300 and 400 °C with each gas at 1 bar, in eV": {"rev-vdW-DF2": [-1.48, -3.51, -3.89, -4.28], "r²SCAN+rVV10": [-1.48, -3.51, -3.9, -4.28], "optB88-vdW": [-1.29, -3.31, -3.7, -4.08], "RPBE": [-1.35, -3.38, -3.77, -4.15]}, "agreement": "The functionals agree on the sign at 300 °C, where they differ by up to 0.20 eV, or 5% of its mean size.", "by_other_methods": {"about": "Enthalpy at 298 K, partly from measurement. The gases and the solid's free atoms are in each method, in Gaussians, with rev-vdW-DF2's vibrations. The atoms condense by their elements' measured enthalpies of sublimation (CRC Handbook, 2000), and a compound forms from its elements in rev-vdW-DF2. It has no spin–orbit coupling, whose lowering of a heavy atom would put deposition further downhill. No rate or simulation uses it. Against the tabulated enthalpies of 12 reductions of gaseous halides and oxides by H₂, the mean absolute error was 0.46 eV (20% of the mean size) in ωB97M-V, 0.55 (23%) in ωB97M(2) and 0.35 (15%) in CCSD(T). So ωB97M-V missed our pass mark (0.5 eV and 15%). On the 26 reactions by which the slabs' methods were checked, the mean absolute error was 0.72 eV (21% of the mean size) in ωB97M-V, 0.85 (25%) in ωB97M(2) and 0.32 (9.4%) in CCSD(T). On the 3 that burn ligands, the mean absolute error was 1.68 eV (2.7% of the mean size) in ωB97M-V, 1.68 (2.7%) in ωB97M(2) and 0.32 (2.1%) in CCSD(T) (on the 1 that gave a value). No scored case had Rh or Ir.", "enthalpy_at_25_°C_eV": {"CCSD(T)": -1.29, "ωB97M-V": -1.6, "ωB97M(2)": -1.17}}}, "doses": [{"dose": "Cu(P(CH3)3)(acac)", "sum": "Cu(P(CH3)3)(acac)(g) + Al(CH3)* + Al* → CuAl(s) + Al(acac)(CH3)* + P(CH3)3(g)", "steps": [{"step": "Cu(P(CH3)3)(acac)(g) → Cu(P(CH3)3)(acac)*", "rev-vdW-DF2": [-2.69, 0.0, 3.7, 3.7, 3.6], "r²SCAN+rVV10": [-3.04, 0.0, 3.7, 3.7, 3.6], "optB88-vdW": [-2.86, 0.0, 3.7, 3.7, 3.6], "RPBE": [-0.89, 0.0, 3.7, 3.7, 3.6]}, {"step": "Cu(P(CH3)3)(acac)* → Cu(P(CH3)3)* + acac*", "note": "Its lowest proposed path had no saddle. Any further barrier is the height of a pose on that path over the lowest one.", "rev-vdW-DF2": [-1.12, 0.02, 11.8, 11.8, 11.8], "r²SCAN+rVV10": [-1.24, 0.0, 12.6, 12.5, 12.4], "optB88-vdW": [-1.04, 0.07, 11.3, 11.4, 11.5], "RPBE": [-1.22, 0.19, 10.0, 10.4, 10.6], "log10_prefactor": 12.0}, {"step": "Al(CH3)* + acac* → Al(acac)(CH3)*", "note": "Its top is the highest of several saddles.", "rev-vdW-DF2": [-0.8, 0.62, 5.7, 6.8, 7.6], "r²SCAN+rVV10": [-0.76, 0.69, 4.9, 6.2, 7.0], "optB88-vdW": [-0.94, 0.57, 6.3, 7.3, 8.0], "RPBE": [-0.19, 0.76, 4.2, 5.6, 6.5], "bonds_at_the_saddle": "Al–O 2.53 Å", "log10_prefactor": 12.3}, {"step": "Cu(P(CH3)3)* → Cu* + P(CH3)3*", "rev-vdW-DF2": [0.28, 0.69, 5.2, 6.5, 7.3], "r²SCAN+rVV10": [0.28, 0.74, 4.6, 6.0, 7.0], "optB88-vdW": [0.3, 0.7, 5.1, 6.4, 7.3], "RPBE": [0.29, 0.77, 4.3, 5.7, 6.7], "bonds_at_the_saddle": "Cu–P 2.63 Å", "log10_prefactor": 12.5}, {"step": "P(CH3)3* → P(CH3)3(g)", "rev-vdW-DF2": [1.22, 1.22, 4.3, 6.4, 7.8], "r²SCAN+rVV10": [1.46, 1.46, 1.7, 4.3, 6.0], "optB88-vdW": [1.22, 1.22, 4.4, 6.4, 7.8], "RPBE": [0.47, 0.47, 12.4, 13.0, 13.1], "log10_prefactor": 17.1}, {"step": "Cu* → Cu(s)", "reaction_energy_eV": {"rev-vdW-DF2": 0.0, "r²SCAN+rVV10": 0.02, "optB88-vdW": -0.02, "RPBE": 0.13}}, {"step": "Cu(s) + Al* → CuAl(s)", "reaction_energy_eV": {"rev-vdW-DF2": -0.46, "r²SCAN+rVV10": -0.43, "optB88-vdW": -0.48, "RPBE": -0.46}}]}, {"dose": "AlH(CH3)2", "sum": "Al(acac)(CH3)* + 2 [AlH(CH3)2]2(g) → Al(acac)(CH3)2(g) + 2 Al(CH3)3(g) + Al(CH3)* + Al* + 2 H2(g)", "steps": [{"step": "[AlH(CH3)2]2(g) → 2 AlH(CH3)2*", "times": "2", "rev-vdW-DF2": [-1.19, 0.0, 4.8, 4.4, 2.9], "r²SCAN+rVV10": [-1.57, 0.0, 4.9, 4.8, 4.2], "optB88-vdW": [-1.21, 0.0, 4.8, 4.5, 3.1], "RPBE": [-0.15, 0.0, 3.0, 1.3, -0.3]}, {"step": "AlH(CH3)2* → Al(CH3)2* + H*", "times": "4", "rev-vdW-DF2": [-0.11, 0.13, 12.5, 12.7, 12.9], "r²SCAN+rVV10": [-0.16, 0.11, 12.7, 12.9, 13.0], "optB88-vdW": [-0.08, 0.13, 12.4, 12.7, 12.8], "RPBE": [-0.16, 0.13, 12.5, 12.7, 12.9], "bonds_at_the_saddle": "Al–H 2.77 Å", "log10_prefactor": 13.8}, {"step": "Al(CH3)2* → Al(CH3)* + CH3*", "times": "2", "rev-vdW-DF2": [-0.08, 0.5, 6.3, 7.2, 7.9], "r²SCAN+rVV10": [-0.24, 0.32, 8.2, 8.8, 9.2], "optB88-vdW": [0.03, 0.57, 5.5, 6.6, 7.3], "RPBE": [-0.09, 0.63, 5.0, 6.1, 6.9], "bonds_at_the_saddle": "Al–C 2.56 Å", "log10_prefactor": 11.6}, {"step": "Al(CH3)* → Al* + CH3*", "rev-vdW-DF2": [0.08, 0.76, 3.6, 5.0, 6.0], "r²SCAN+rVV10": [-0.01, 0.9, 2.2, 3.8, 5.0], "optB88-vdW": [0.08, 0.76, 3.7, 5.0, 6.0], "RPBE": [0.22, 0.94, 1.7, 3.4, 4.6], "bonds_at_the_saddle": "Al–C 2.40 Å", "log10_prefactor": 11.7}, {"step": "Al(acac)(CH3)* + CH3* → Al(acac)(CH3)2*", "rev-vdW-DF2": [0.46, 1.16, -0.3, 1.9, 3.4], "r²SCAN+rVV10": [0.62, 1.21, -0.8, 1.4, 3.0], "optB88-vdW": [0.45, 1.18, -0.6, 1.6, 3.2], "RPBE": [0.5, 1.19, -0.6, 1.6, 3.1], "bonds_at_the_saddle": "Al–C 2.31 Å", "log10_prefactor": 12.0}, {"step": "Al(acac)(CH3)2* → Al(acac)(CH3)2(g)", "rev-vdW-DF2": [1.16, 1.16, 8.0, 10.1, 11.6], "r²SCAN+rVV10": [1.32, 1.32, 6.3, 8.7, 10.4], "optB88-vdW": [1.31, 1.31, 6.5, 8.8, 10.5], "RPBE": [-0.66, 0.0, 13.0, 13.1, 13.1], "log10_prefactor": 20.3}, {"step": "Al(CH3)2* + CH3* → Al(CH3)3*, with no saddle by assumption", "times": "2", "note": "Many starts of Al(CH3)3* fell apart as they relaxed on the learned potential PET-MAD, so the simulation lets it split and rejoin with no saddle, beside any path that has one. DFT didn't test that.", "reaction_energy_eV": {"rev-vdW-DF2": 0.31, "r²SCAN+rVV10": 0.38, "optB88-vdW": 0.32, "RPBE": 0.43}}, {"step": "Al(CH3)3* → Al(CH3)3(g)", "times": "2", "rev-vdW-DF2": [0.87, 0.87, 8.7, 10.1, 11.1], "r²SCAN+rVV10": [1.08, 1.08, 6.4, 8.3, 9.5], "optB88-vdW": [0.9, 0.9, 8.4, 9.9, 10.9], "RPBE": [0.03, 0.03, 13.0, 13.1, 13.1], "log10_prefactor": 17.8}, {"step": "2 H* → H2*", "times": "2", "rev-vdW-DF2": [0.45, 1.13, 3.9, 5.4], "r²SCAN+rVV10": [0.78, 1.2, 1.1, 3.3, 4.8], "optB88-vdW": [0.41, 1.2, 1.1, 3.3, 4.9], "RPBE": [0.34, 1.17, 1.5, 3.6, 5.1], "bonds_at_the_saddle": "H–H 1.23 Å", "log10_prefactor": 13.9}, {"step": "H2* → H2(g)", "times": "2", "rev-vdW-DF2": [0.04, 0.04, 11.5, 11.4, 11.4], "r²SCAN+rVV10": [0.04, 0.04, 11.6, 11.5, 11.4], "optB88-vdW": [0.06, 0.06, 11.4, 11.3, 11.3], "RPBE": [-0.01, 0.0, 12.1, 11.9, 11.7], "log10_prefactor": 11.8}]}]}, "competing_reactions": {"fastest_steps_of_each_reactant_and_ligand": {"Cu(P(CH3)3)(acac)*": [{"step": "Cu(P(CH3)3)(acac)* → Cu(P(CH3)3)* + acac*", "values": "as above"}, {"step": "Cu(P(CH3)3)(acac)* → Cu(acac)* + P(CH3)3*", "rev-vdW-DF2": [-0.62, 0.26, 10.1, 10.5, 10.9], "r²SCAN+rVV10": [-0.76, 0.35, 9.1, 9.8, 10.2], "optB88-vdW": [-0.53, 0.26, 10.1, 10.5, 10.9], "RPBE": [-0.69, 0.34, 9.2, 9.8, 10.3], "bonds_at_the_saddle": "Cu–P 2.89 Å", "log10_prefactor": 12.8}, {"step": "Cu(P(CH3)3)(acac)* → Cu(CH3C(O)CHC(CH2)O)(P(CH3)3)* + H*", "note": "Its top isn't a converged saddle, but is held where a learned potential's was.", "rev-vdW-DF2": [-0.18, 0.81, 5.4, 6.6, 7.5], "r²SCAN+rVV10": [-0.25, 0.72, 6.4, 7.4, 8.2], "optB88-vdW": [-0.14, 0.86, 4.9, 6.2, 7.1], "RPBE": [0.21, 1.07, 2.6, 4.3, 5.5], "log10_prefactor": 13.7}, {"step": "Cu(P(CH3)3)(acac)* → Cu(P(CH3)3)(acac)(g)", "rev-vdW-DF2": [2.69, 2.69, -9.1, -4.3, -0.9], "r²SCAN+rVV10": [3.04, 3.04, -12.9, -7.4, -3.6], "optB88-vdW": [2.86, 2.86, -10.9, -5.8, -2.2], "RPBE": [0.89, 0.89, 10.0, 11.5, 12.5], "log10_prefactor": 19.3}], "AlH(CH3)2*": [{"step": "AlH(CH3)2* → Al(CH3)2* + H*", "values": "as above"}, {"step": "AlH(CH3)2* → AlH(CH3)* + CH3*", "rev-vdW-DF2": [-0.05, 0.25, 9.3, 9.8, 10.1], "r²SCAN+rVV10": [-0.07, 0.17, 10.3, 10.6, 10.8], "optB88-vdW": [0.0, 0.3, 8.8, 9.4, 9.8], "RPBE": [-0.04, 0.36, 8.3, 8.9, 9.4], "bonds_at_the_saddle": "Al–C 2.48 Å", "log10_prefactor": 12.0}, {"step": "AlH(CH3)2* → AlH(CH3)2(g)", "rev-vdW-DF2": [1.37, 1.37, 3.1, 5.5, 7.1], "r²SCAN+rVV10": [1.66, 1.66, 0.0, 2.9, 4.9], "optB88-vdW": [1.39, 1.39, 2.9, 5.3, 6.9], "RPBE": [0.76, 0.76, 9.6, 10.8, 11.7], "log10_prefactor": 17.5}], "acac*": [{"step": "acac* → CH3CCHC(CH3)O* + O*", "rev-vdW-DF2": [-0.79, 0.41, 7.7, 8.3, 8.8], "r²SCAN+rVV10": [-0.97, 0.46, 7.2, 7.9, 8.4], "optB88-vdW": [-0.95, 0.36, 8.2, 8.8, 9.1], "RPBE": [0.22, 1.1, 0.3, 2.3, 3.6], "bonds_at_the_saddle": "C–O 1.94 Å", "log10_prefactor": 12.0}, {"step": "acac* → CH3C(O)CHC(CH2)O* + H*", "rev-vdW-DF2": [0.11, 1.04, 2.7, 4.3, 5.5], "r²SCAN+rVV10": [0.02, 1.05, 2.6, 4.2, 5.4], "optB88-vdW": [0.16, 1.06, 2.5, 4.1, 5.3], "RPBE": [0.54, 1.29, 0.1, 2.1, 3.6], "bonds_at_the_saddle": "C–H 1.70 Å", "log10_prefactor": 13.5}], "P(CH3)3*": [{"step": "P(CH3)3* → P(CH3)3(g)", "values": "as above"}, {"step": "P(CH3)3* → P(CH3)2* + CH3*", "rev-vdW-DF2": [-0.06, -6.0, -2.7, -0.4], "r²SCAN+rVV10": [-0.16, 1.9, -7.0, -3.6, -1.1], "optB88-vdW": [-0.1, 1.81, -6.0, -2.7, -0.4], "RPBE": [-0.01, 2.01, -8.1, -4.5, -1.9], "bonds_at_the_saddle": "P–C 2.46 Å", "log10_prefactor": 13.2}], "CH3*": [{"step": "CH3* → CH2* + H*", "rev-vdW-DF2": [0.57, 1.35, -0.9, 1.4, 3.0], "r²SCAN+rVV10": [0.5, 1.33, -0.6, 1.6, 3.2], "optB88-vdW": [0.6, 1.42, -1.6, 0.8, 2.5], "RPBE": [0.72, 1.47, -2.1, 0.4, 2.2], "bonds_at_the_saddle": "C–H 1.92 Å", "log10_prefactor": 13.3}, {"step": "CH3* → CH3(g)", "rev-vdW-DF2": [2.19, 2.19, -6.5, -2.7, 0.0], "r²SCAN+rVV10": [2.18, 2.18, -6.4, -2.6, 0.1], "optB88-vdW": [2.18, 2.18, -6.4, -2.6, 0.0], "RPBE": [1.79, 1.79, -2.3, 0.8, 2.9], "log10_prefactor": 16.6}]}, "the_precursor_alone": {"about": "One dose and purge of the precursor on the clean face at 400 °C, in rev-vdW-DF2's simulation.", "gases_given_off_less_taken_up_per_nm2": {"H2(g)": 5.2, "Cu(P(CH3)3)(acac)(g)": -4.3, "P(CH3)3(g)": 4.3, "CH3CCH(g)": 0.44, "C2H2(g)": 0.21, "CH3CHCHC(CH3)O(g)": 0.046, "C2H4(g)": 0.0058}, "left_on_each_nm2": {"O*": 5.0, "CHCC*": 3.0, "Al*": 2.7, "Cu*": 2.4, "CH3CCHCCH2*": 0.3}, "one_of_its_routes": "1/2 CuAl2(s) + Cu(P(CH3)3)(acac)(g) → Al(acac)* + 3/2 Cu* + P(CH3)3(g)", "steps": [{"step": "Cu(P(CH3)3)(acac)(g) → Cu(P(CH3)3)(acac)*", "values": "as above"}, {"step": "Cu(P(CH3)3)(acac)* → Cu(P(CH3)3)* + acac*", "values": "as above"}, {"step": "Cu(P(CH3)3)* → Cu* + P(CH3)3*", "values": "as above"}, {"step": "P(CH3)3* → P(CH3)3(g)", "values": "as above"}, {"step": "1/2 CuAl2(s) → 1/2 Cu(s) + Al*", "reaction_energy_eV": {"rev-vdW-DF2": 0.27, "r²SCAN+rVV10": 0.19, "optB88-vdW": 0.28, "RPBE": 0.27}}, {"step": "Al* + acac* → Al(acac)*", "note": "Its top is the highest of several saddles.", "rev-vdW-DF2": [-0.12, 0.63, 6.3, 7.5, 8.3], "r²SCAN+rVV10": [-0.12, 0.85, 3.9, 5.5, 6.6], "optB88-vdW": [-0.15, 0.57, 7.0, 8.0, 8.7], "RPBE": [0.15, 0.74, 5.2, 6.5, 7.5], "bonds_at_the_saddle": "Al–O 2.24 Å", "log10_prefactor": 13.0}, {"step": "Cu(s) → Cu*", "times": "1/2", "reaction_energy_eV": {"rev-vdW-DF2": 0.0, "r²SCAN+rVV10": -0.02, "optB88-vdW": 0.02, "RPBE": -0.13}}]}, "by_thermodynamics": {"about": "Each reactant's most favourable overall reaction by itself or with the film, whatever its rate, among the calculated solids and this network's gases, by rev-vdW-DF2's free energy at 300 °C.", "Cu(P(CH3)3)(acac)": {"reaction": "14 CuAl2(s) + Cu(P(CH3)3)(acac)(g) → 2/3 Al2O3(s) + 8/3 Al4C3(s) + 15 CuAl(s) + AlP(s) + 8 H2(g)", "electronic energy, and free energy at 200, 300 and 400 °C with each gas at 1 bar, in eV": {"rev-vdW-DF2": [-9.52, -13.74, -14.25, -14.76], "r²SCAN+rVV10": [-11.2, -15.43, -15.93, -16.45], "optB88-vdW": [-11.58, -15.81, -16.31, -16.83], "RPBE": [-4.78, -9.0, -9.51, -10.02]}, "agreement": "The functionals agree on the sign at 300 °C, where they differ by up to 6.80 eV, or 49% of its mean size."}, "AlH(CH3)2": {"reaction": "5/3 CuAl2(s) + AlH(CH3)2(g) → 2/3 Al4C3(s) + 5/3 CuAl(s) + 7/2 H2(g)", "electronic energy, and free energy at 200, 300 and 400 °C with each gas at 1 bar, in eV": {"rev-vdW-DF2": [-0.55, -1.9, -2.07, -2.25], "r²SCAN+rVV10": [-0.7, -2.04, -2.22, -2.4], "optB88-vdW": [-0.76, -2.11, -2.28, -2.46], "RPBE": [0.45, -0.9, -1.07, -1.25]}, "agreement": "The functionals agree on the sign at 300 °C, where they differ by up to 1.21 eV, or 63% of its mean size."}}, "decomposition_in_the_gas": {"method": "Single points in Gaussian bases in our DFT code, on PBE0-D3(BJ) structures, for the single steps that a search with the learned potential OrbMol-v2 found likeliest. Saddles have transition-state theory's rates, and bonds that break without one a ceiling, from rejoining at every collision. The rates are for 10 Pa of the vapour in 100 Pa of N2, and are forward ones alone, so less is lost where the products rejoin. Surfaces, chains and routes of several steps aren't counted, and can be far faster. Against 5 measured rates of silanes' and aluminium alkyls' eliminations at high pressure, the rates were off by a mean factor of 18.1 in ωB97M-V, 19.8 in PBE0-D3(BJ) and 86.0 in r²SCAN-D4. As free-energy barriers, in ωB97M-V, 8 differences between them of over 0.2 eV (0.68 on average) were 29% off, and 100% had the right sign. So ωB97M-V missed our pass mark (tenfold, with differences under 50% off and 85% right in sign). No transition metal's rate was checked, nor the slowing at low pressure. These rates aren't in the simulation.", "Cu(P(CH3)3)(acac)": {"fastest_at_400_°C": "Cu(P(CH3)3)(acac) → Cu(acac) + P(CH3)3", "log10 of a ceiling on the calculated channels' forward rate per second at 200, 300 and 400 °C": {"ωB97M-V": [-0.7, 2.6, 4.8], "PBE0-D3(BJ)": [-2.0, 1.4, 3.9], "r²SCAN-D4": [-4.5, -0.6, 2.1], "ωB97M(2)": [-3.0, 0.6, 3.1], "CCSD(T)": [-1.6, 4.1]}}, "AlH(CH3)2": {"fastest_at_400_°C": "AlH(CH3)2 → AlH(CH3) + CH3", "log10 of a ceiling on the calculated channels' forward rate per second at 200, 300 and 400 °C": {"ωB97M-V": [-20.9, -14.0, -9.5], "PBE0-D3(BJ)": [-19.9, -12.5, -7.8], "r²SCAN-D4": [-18.8, -11.5, -6.9], "ωB97M(2)": [-21.1, -13.9, -9.3], "CCSD(T)": [-20.2, -13.2, -8.7]}, "notes_on_the_results": {"doubts": ["The splitting of Al2H2(CH3)4 or Al3H3(CH3)6 isn't counted as decomposition. In ωB97M-V, under 0.1% of the formula units in 10 Pa are single AlH(CH3)2 at 100 °C, and 99.9% at 400 °C. The total lacks their reactions with each other, and the oligomers' own channels."]}}}}, "simulated_growth": {"about": "Simulated every 25 °C. Growth is the metal's atoms a nm² in the last cycle, and counts from 0.15. It's unlimited, as in chemical vapour deposition, if it's over 30 or if a dose of the precursor by itself still deposits over a quarter as much after 200 to 1,900 s of it, on the shared steps, which lack any traps or routes that this cycle's add. That deposit may then still be changing, by tenfold or more. What one reactant deposits otherwise is named at about that share, and etching is a net loss of the metal. Such rates assume an endless supply of gas. Self-limited growth needn't be saturated, since the cycle may clear the residues that stop a reactant by itself. A window is where growth is self-limited, the metal's share of the deposit is within 9 at.% of the film's, the precursor doesn't go on depositing with its residues, and no foreign solid is named. One is named only if it's favoured at the end of every dose (in unlimited growth, of the precursor's), among the elements and the incomplete set of compounds, nearly all binary, that were calculated. The face also has to hold over one atom a nm² of each of its foreign elements, even if only in whole ligands, so a solid may be favoured within a window too. Of several, the one that gains most for each of its atoms is named, though another may be more stable. Where the cycles swing, and no solid passes that test in all of them, one that passes it in over half of them is named. All four functionals put every checked deposition from a halide, a carbonyl or RuO4 too far uphill, by about half of its enthalpy's mean size, so a lack of growth, or etching, may be false even where they agree.", "doubt": "Any metal from the precursor by itself grows at this compound face's rates, though it would soon cover the face, so such growth may be false. As the precursor lands, a ligand already lets go of much of its hold on the metal, so its binding includes that, and its first barriers aren't those of the whole molecule. Whether a search finds such a form is partly chance, and can make similar precursors' binding differ by over 2 eV. The precursor's carbon has no sink in the model's main runs, so any that stays shuts the face, and limits the growth by assumption. A lack of deposition by the precursor alone, or a window's upper end, is therefore no sign that it's stable. In the other limit, if its carbon can also become graphite with no barrier, which may be too easy, the precursor alone still stops up to 650 °C in rev-vdW-DF2. Other residues, or fragments that don't reach bare C, can still shut the face, so that is no sign of stability either. At 50 to 75 °C in optB88-vdW the cycles don't settle, but swing, and their mean is given. Such swings need the model's uniform layer, and may not be real. Near or below the simulated amounts of O*, DFT's layers rebuild the face or react, so their saturation is unsure, and a real face may go on reacting.", "rev-vdW-DF2": {"outcomes": {"50 to 100 °C": "growth, off the film's composition, with solid Al2O3 favoured; the co-reactant by itself, from the clean face, goes on depositing its own metal", "125 to 175 °C": "the cycles deposit an excess of the co-reactant's metal, with solid Al2O3 favoured; the co-reactant by itself, from the clean face, goes on depositing its own metal", "200 to 600 °C": "the cycles deposit an excess of the co-reactant's metal, off the film's composition, with solid Al2O3 favoured; the co-reactant by itself, from the clean face, goes on depositing its own metal", "625 °C": "unlimited growth, off the film's composition, with solid C favoured; the co-reactant by itself, from the clean face, goes on depositing its own metal", "650 °C": "unlimited growth, off the film's composition, with solid C favoured; a dose converts or removes nearly all of the main solid within reach, so the amounts may depend on that assumed depth; the co-reactant by itself, from the clean face, goes on depositing its own metal"}, "°C": [100, 150, 200, 250, 300, 350, 400], "Cu in a cycle": [0.15, 0.0062, 0.18, 0.85, 0.33, 1.4, 0.91], "Al in a cycle": [7.2, 120, 2100, 30000, 120000, 650000, 1300000], "Cu from the precursor alone, with no sink for its carbon": [0, 0, 0, 0, 0, 0, 0], "Cu from the precursor alone, if its residues can form solids, and its carbon graphite, with no barrier": [0, 0, 0, 0, 0.013, 0.007, 0], "atoms from AlH(CH3)2 alone, in one dose after a long exposure of the clean face": [400, 6600, 63000, 380000, 1500000, 3500000, 3900000], "still_changing_in_the_last_cycle": "200 to 325 °C", "C left in broken ligands by its first dose": [11, 11, 11, 11, 11, 11, 11]}, "r²SCAN+rVV10": {"outcomes": {"50 °C": "growth, with solid Al2O3 favoured; the co-reactant by itself, from the clean face, goes on depositing its own metal", "75 °C": "no growth of CuAl2, with solid Al2O3 favoured; the co-reactant by itself, from the clean face, goes on depositing its own metal", "100 to 175 °C": "the cycles deposit an excess of the co-reactant's metal, with solid Al2O3 favoured; the co-reactant by itself, from the clean face, goes on depositing its own metal", "200 °C": "the cycles deposit an excess of the co-reactant's metal, with solid C favoured; the co-reactant by itself, from the clean face, goes on depositing its own metal", "225 °C": "the cycles deposit an excess of the co-reactant's metal, off the film's composition, with solid C favoured; the co-reactant by itself, from the clean face, goes on depositing its own metal", "250 to 625 °C": "the cycles deposit an excess of the co-reactant's metal, off the film's composition, with solid Al2O3 favoured; the co-reactant by itself, from the clean face, goes on depositing its own metal", "650 °C": "the cycles deposit an excess of the co-reactant's metal, off the film's composition, with solid C favoured; the co-reactant by itself, from the clean face, goes on depositing its own metal"}, "°C": [100, 150, 200, 250, 300, 350, 400], "Cu in a cycle": [0.018, 0, 0.01, 3.7, 3.0, 2.4, 1.6], "Al in a cycle": [1.7, 31, 510, 8200, 150000, 160000, 630000], "Cu from the precursor alone, with no sink for its carbon": [0, 0, 0, 0, 0, 0, 0], "Cu from the precursor alone, if its residues can form solids, and its carbon graphite, with no barrier": [0, 0, 0, 0, 0.0055, 0.015, 0], "atoms from AlH(CH3)2 alone, in one dose after a long exposure of the clean face": [2500, 26000, 140000, 450000, 1100000, 2200000, 3300000], "still_changing_in_the_last_cycle": "200 to 225 and 350 to 450 °C", "C left in broken ligands by its first dose": [11, 11, 11, 12, 12, 11, 11]}, "optB88-vdW": {"outcomes": {"50 °C": "no growth of CuAl2, with solid Al2O3 favoured; the co-reactant by itself, from the clean face, goes on depositing its own metal", "75 to 100 °C": "growth, off the film's composition, with solid Al2O3 favoured; the co-reactant by itself, from the clean face, goes on depositing its own metal", "125 to 200 °C": "the cycles deposit an excess of the co-reactant's metal, with solid Al2O3 favoured; the co-reactant by itself, from the clean face, goes on depositing its own metal", "225 °C": "the cycles deposit an excess of the co-reactant's metal, off the film's composition, with solid Al2O3 favoured; the co-reactant by itself, from the clean face, goes on depositing its own metal", "250 °C": "the cycles deposit an excess of the co-reactant's metal, with solid Al2O3 favoured; the co-reactant by itself, from the clean face, goes on depositing its own metal", "275 to 650 °C": "the cycles deposit an excess of the co-reactant's metal, off the film's composition, with solid Al2O3 favoured; the co-reactant by itself, from the clean face, goes on depositing its own metal"}, "°C": [100, 150, 200, 250, 300, 350, 400], "Cu in a cycle": [1.2, 0.0099, 0.024, 0.095, 0.27, 0.74, 0.59], "Al in a cycle": [1.2, 27, 440, 4600, 48000, 240000, 730000], "Cu from the precursor alone, with no sink for its carbon": [0, 0, 0, 0, 0, 0, 0], "Cu from the precursor alone, if its residues can form solids, and its carbon graphite, with no barrier": [0, 0, 0, 0, 0.0096, 0, 0], "atoms from AlH(CH3)2 alone, in one dose after a long exposure of the clean face": [19, 420, 5200, 43000, 260000, 900000, 1800000], "still_changing_in_the_last_cycle": "200 to 325 °C", "where_the_layer_swings_from_cycle_to_cycle_so_that_the_last_ones'_mean_is_given": "50 to 75 °C", "C left in broken ligands by its first dose": [11, 11, 11, 11, 11, 11, 8.9], "at_50_°C_where_the_cycles_give_no_growth": {"left_on_each_nm2": {"O*": 4.6, "H*": 4.3, "CH3CCHCCH3*": 2.2, "Al(acac)(CH3)*": 2.1}}}, "RPBE": {"outcomes": {"50 °C": "self-limited growth, off the film's composition; a dose converts or removes nearly all of the main solid within reach, so the amounts may depend on that assumed depth", "75 °C": "self-limited growth, off the film's composition, with solid Al2O3 favoured; a dose converts or removes nearly all of the main solid within reach, so the amounts may depend on that assumed depth", "100 °C": "growth, with solid Al2O3 favoured; the co-reactant by itself, from the clean face, goes on depositing its own metal", "125 °C": "growth, off the film's composition, with solid Al2O3 favoured; the co-reactant by itself, from the clean face, goes on depositing its own metal", "150 to 550 °C": "the cycles deposit an excess of the co-reactant's metal, with solid Al2O3 favoured; the co-reactant by itself, from the clean face, goes on depositing its own metal", "575 to 650 °C": "unlimited growth, off the film's composition, with solid Al2O3 favoured; the co-reactant by itself, from the clean face, goes on depositing its own metal"}, "°C": [100, 150, 200, 250, 300, 350, 400], "Cu in a cycle": [2.0, 0.095, 0.1, 0.015, 0.011, 0.015, 0], "Al in a cycle": [3.0, 46, 490, 2600, 4500, 6000, 7700], "Cu from the precursor alone, with no sink for its carbon": [0, 0, 0, 0, 0, 0.016, 0.011], "Cu from the precursor alone, if its residues can form solids, and its carbon graphite, with no barrier": [0, 0, 0, 0, 0, 0.019, 0.01], "atoms from AlH(CH3)2 alone, in one dose after a long exposure of the clean face": [2.2, 46, 490, 2600, 4500, 6000, 7700], "still_changing_in_the_last_cycle": "75 to 100, 200 to 225 and 350 °C", "C left in broken ligands by its first dose": [1.5, 11, 11, 11, 11, 11, 8.9]}, "rev-vdW-DF2, if every adsorbate crowds every other": {"50 to 175 °C": "no growth of CuAl2, with solid Al2O3 favoured; the co-reactant by itself, from the clean face, goes on depositing its own metal", "200 to 300 °C": "no growth of CuAl2, with solid C favoured; the co-reactant by itself, from the clean face, goes on depositing its own metal", "325 °C": "the cycles deposit an excess of the co-reactant's metal, with solid Al2O3 favoured; the co-reactant by itself, from the clean face, goes on depositing its own metal", "350 to 375 °C": "no growth of CuAl2, with solid Al2O3 favoured; the co-reactant by itself, from the clean face, goes on depositing its own metal", "400 to 625 °C": "the cycles deposit an excess of the co-reactant's metal, with solid Al2O3 favoured; the co-reactant by itself, from the clean face, goes on depositing its own metal", "650 °C": "unlimited growth, off the film's composition, with solid Al2O3 favoured; the co-reactant by itself, from the clean face, goes on depositing its own metal"}}, "one_simulated_cycle": {"about": "Cycle 100 of rev-vdW-DF2's simulation at 50 °C, on each nm². Only the largest amounts are given.", "doses": [{"dose": "Cu(P(CH3)3)(acac)", "gases_given_off_less_taken_up": {"Cu(P(CH3)3)(acac)(g)": -0.27, "P(CH3)3(g)": 0.27, "Al(acac)(CH3)2(g)": 0.11, "H2(g)": 0.068, "AlH(CH3)2(g)": 0.043, "AlH2(acac)(g)": 0.019, "AlH2(CH3)(g)": 0.0073}, "left_after_its_purge": {"O*": 4.6, "H*": 4.3, "Al*": 4.3, "Al(acac)(CH3)*": 2.1, "CH3CCHCCH3*": 1.9, "CH3CCHCCH2*": 0.34}, "change_in_solids": {"CuAl(s)": 0.29, "CuAl2(s)": -0.04}}, {"dose": "AlH(CH3)2", "gases_given_off_less_taken_up": {"Al(CH3)3(g)": 0.6, "[AlH(CH3)2]2(g)": -0.59, "H2(g)": 0.48, "Al(acac)(CH3)2(g)": 0.14, "AlH(CH3)2(g)": -0.025}, "left_after_its_purge": {"O*": 4.6, "H*": 4.3, "Al*": 4.3, "CH3CCHCCH3*": 2.1, "Al(acac)(CH3)*": 2.0, "Al(CH3)*": 0.41}, "change_in_solids": {"CuAl2(s)": 0.044, "CuAl(s)": -0.028}}]}, "simulated_window_up_to_400_°C": {"rev-vdW-DF2": "none", "r²SCAN+rVV10": "none", "optB88-vdW": "none", "RPBE": "none", "agreement": "No functional has one.", "rev-vdW-DF2, if every adsorbate crowds every other": "none", "self-limited growth, without the window's other conditions": {"rev-vdW-DF2": "none", "r²SCAN+rVV10": "none", "optB88-vdW": "none", "RPBE": "50 to 75 °C"}}}